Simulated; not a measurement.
{"formula": "Rb2PbCdF6", "space_group": "Fm-3m", "property": "effective masses", "method": {"name": "r²SCAN without spin–orbit coupling or phonons, as the bare bands' conductivity masses, averaged over each edge's carriers at 300 K", "program": "The DFT code and BoltzTraP2 26.3.1", "known_error": "Without spin–orbit coupling, masses in compounds of Tl, Pb, Bi, Po or At can be far off, and in our tests on two lead chalcogenides were about four times the measured ones or more."}, "notes": ["The distance to the next band is the least at one k-point, among the states within 0.1 eV of the edge.", "Spin–orbit coupling on its heavy atoms can change the masses markedly.", "The remaining notes are on the crystal's structure and ground state.", "Without spin–orbit coupling, the gap in r²SCAN of a halide of Tl or Pb is typically about 10% too narrow.", "With spin–orbit coupling a gap in r²SCAN is usually too narrow, so it needn't be nearer the real one than the gap without."], "values": {"electron_mass_mₑ": 0.71, "electron_density_of_states_mass_mₑ": 1.8, "effective_density_of_conduction_states_at_300_K_per_cm3": 6e+19, "conduction_bottom_at": "L", "distance_to_the_next_conduction_band_eV": 1.74, "hole_mass_mₑ": 0.92, "hole_density_of_states_mass_mₑ": 2.5, "effective_density_of_valence_states_at_300_K_per_cm3": 9.8e+19, "valence_top_at": "X", "distance_to_the_next_valence_band_eV": 1.77}, "structure": {"cell": {"a": 9.205}, "sites": [["Rb", "8c", 0.25, 0.25, 0.25], ["Pb", "4a", 0, 0, 0], ["Cd", "4b", 0.5, 0.5, 0.5], ["F", "24e", 0.26, 0, 0]], "relaxed_in": "r²SCAN", "starting_structure": "a calculated one from the Alexandria database"}, "ground_state": {"method": "r²SCAN", "program": "dft", "energy_above_hull_meV_per_atom": 33, "magnetic_order": "none"}, "run_times": {"this_property": ["r²SCAN single point with band energies, 2 runs (10 atoms, 4×4×4 k-mesh): 4 s (bands at 20 k-points) and 7 s (bands at 120 k-points) on 4 vCPUs (AMD EPYC).", "r²SCAN single point with band energies, 3 runs (10 atoms, 4×4×4 k-mesh): from 7 s (bands at 215 k-points) to 12 s (bands at 320 k-points) on 16 vCPUs, summing to 27 s.", "BoltzTraP2, band interpolation and Boltzmann transport (10 atoms, 2 bands, 315 irreducible k-points): 4 s on 4 vCPUs (AMD EPYC).", "Together these used 8.2 vCPU-minutes."]}}